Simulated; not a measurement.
{"property": "cleavage", "host": "NiSi2", "host_structure": "fluorite-type", "plane": "(1 1 0)", "series": ["The cleavage of fluorite-type NiSi2", "The cleavage of fluorite-type crystals on (1 1 0)"], "definition": "The work of separation is the energy to part the crystal at a cut, per unit area, and so is the sum of the two new faces' energies. The rigid one moves the two sides apart with no atom relaxed, and the traction is its slope with the opening. The cut is the one with the lowest relaxed work that was found in the plane's own cell, and the lowest work also counts any wider cell that was searched. Griffith's toughness is the stress intensity at which a sharp mode-I crack on this plane releases the lowest work, by anisotropic elasticity in plane strain. It is given as a range over the directions of the crack's front. It leaves out lattice trapping and plastic flow, so a ductile metal's real toughness is far higher. The z axis is the plane's normal, so a slab's upper face is (1 1 0).", "method": "r²SCAN in VASP 6.6.1 (a patched build), on 27 atoms that are 17.1 Å thick, in a cell of 3.81 × 5.38 Å, with about 12.5 Å of vacuum once they're apart. The learned potential PET-MAD ranked 3 cuts of the plane's own cell, and searched the lowest for other forms, in 36 relaxations from shakes and bursts of heat. It searched 3 doubled cells likewise, for reconstructions and stepped cuts, in 309 more. r²SCAN then relaxed the starts that are listed, and every value and structure here is DFT's. No atom was added or removed, and a reconstruction of a longer period would be missed. Proposed forms in which a layer peels off were left out, since in a metastable crystal they begin another phase. So were clean faces on which the search's heat or hard shakes had put an atom on another element's site, or sunk one metal below another, which takes diffusion. The slab's middle, with 9 of its atoms, was held as in the crystal. The rest was relaxed on 48 k-points, and the energy is on 98 k-points, with Methfessel–Paxton smearing of 0.2 eV and, where its faces differ, a dipole correction. A relaxation had that only if the slab has a gap and its two vacuum levels differ by over 1 eV. The closed cell has the same points in the plane, and its cut was opened by lengthening its third vector, with fewer points along that as it opens, which can move the curve's tail by up to 3% of the work. All values are from plane waves to 600 eV and the PAW datasets Ni_sv_GW and Si. Stresses were corrected for the basis's Pulay stress. Moments, parallel on each face, were tried on any d elements among the atoms that lose bonds. A magnetic state is given if it's over 4 meV lower, so where moments are just setting in, a traction can be too high by a few per cent of the peak. PBEsol, RPBE and r²SCAN+rVV10 repeated the key energies, and the traction at r²SCAN's peak, as single points on its structures, strained to their own lattices, but for r²SCAN+rVV10, which is on r²SCAN's. The other functionals had the starting moments of r²SCAN's magnetic states, and tried no others. Bader's charges are from critic2. Neighbours are listed out to 2.84 Å, or to 1.22 times the nearest one's distance if that is more, and gaps are those on the k-mesh. There is no spin–orbit coupling, zero-point motion or temperature.", "known_errors": "The main method missed its check against published measurements, most of them taken from abstracts or at second hand: Griffith's toughness was off by 64% (1.3 MPa√m) at the median of 12 measured planes of metallic crystals, and too low in 9, as plastic flow adds to the real one, and the order was right in 60% of the pairs whose measurements differ by over 30%. The plane of lowest toughness was one that is seen to cleave most readily in 36 of 47 crystals. In a sample of planes, a finer k-mesh or a thicker slab moved the work by under 1%, but by 3% where a face reconstructs deeply. Single points in a second code, our DFT code, on the same structures gave most works within 2%, and all within about 4%. With dispersion a slab still attracts its images: twice the vacuum raised such functionals' works by up to 0.013 J/m², which is 3% of a layered crystal's. A harder search of the wider cells was then added wherever a wider form competes, except in metallic elements, but such a plane may have a still lower one. The traction is that of the cut of the lowest rigid work, and on the learned potential another cut's peak is over 10% lower in 4% of planes.", "rigid_work_of_separation_J_per_m2": {"r2SCAN": 2.76, "PBEsol": 2.93, "RPBE": 2.18, "r2SCAN+rVV10": 3.23}, "relaxed_work_of_separation_J_per_m2": {"r2SCAN": 2.48, "PBEsol": 2.7, "RPBE": 1.943, "r2SCAN+rVV10": 2.95}, "agreement_on_the_lowest_work": "The methods span 1.01 J/m², or 40% of their mean size.", "peak_traction_GPa": {"r2SCAN": 23.9, "PBEsol": 23.8, "RPBE": 20.3, "r2SCAN+rVV10": 24.8}, "agreement_on_the_traction": "The methods span 4.5 GPa, or 19% of their mean size.", "opening_at_the_peak_r2SCAN_ang": 0.45, "Griffith_toughness_r2SCAN_MPa_sqrt_m": [0.64, 0.73], "stiffness_along_the_normal_r2SCAN_GPa": 275, "cut": {"bonds_broken_in_the_cell": "4 Ni–Si of 2.33 Å, 4 Si–Si of 2.69 Å", "outermost_atoms": "1 Ni + 2 Si on both faces", "gap_between_its_atomic_planes_ang": 1.9, "bonds_broken_per_nm2": 39.0, "rigid_work_per_broken_bond_r2SCAN_eV": 0.44}, "perfect_crystal_r2SCAN": {"space_group": "Fm-3m (225)", "conventional_cell_to_which_the_indices_refer": {"a_ang": 5.384}, "atoms": [{"element": "Ni", "neighbours_ang": "8 Si at 2.331", "bader_charge_e": -1.02}, {"element": "Si", "neighbours_ang": "4 Ni at 2.331, 6 Si at 2.692", "bader_charge_e": 0.51}]}, "rigid_opening_r2SCAN": {"columns": ["opening_ang", "energy_J_per_m2", "traction_GPa"], "rows": ["0 | 0.0 | -0.21", "0.15 | 0.122 | 15.1", "0.3 | 0.412 | 22.3", "0.45 | 0.764 | 23.9", "0.6 | 1.114 | 22.5", "0.8 | 1.515 | 17.9", "1.05 | 1.893 | 12.6", "1.4 | 2.23 | 7.1", "1.9 | 2.481 | 3.68", "2.6 | 2.643 | 1.71", "3.6 | 2.725 | 0.51", "apart | 2.758 | –"]}, "starts_on_the_coarser_mesh_r2SCAN": [{"start": "the rigid cut", "work_J_per_m2": 2.48, "ended": "as the one given"}, {"start": "a shake of the best", "work_J_per_m2": 2.48}], "relaxed_slab_r2SCAN": {"work_function_eV": 4.64, "outermost_atoms_of_either_face": [{"element": "Si", "depth_ang": 0.0, "moved_outwards_ang": 0.01, "moved_sideways_ang": 0.09, "neighbours_ang": "3 Ni at 2.384, 1 Si at 2.522, 2 Si at 2.668, 1 Si at 2.862", "bader_charge_e": 0.24}, {"element": "Ni", "depth_ang": 0.07, "moved_outwards_ang": -0.06, "moved_sideways_ang": 0.0, "neighbours_ang": "2 Si at 2.246, 4 Si at 2.382", "bader_charge_e": -0.68}, {"element": "Si", "depth_ang": 1.87, "moved_outwards_ang": 0.05, "moved_sideways_ang": 0.0, "neighbours_ang": "1 Ni at 2.246, 2 Ni at 2.335, 1 Ni at 2.364, 2 Si at 2.668, 1 Si at 2.685, 1 Si at 2.699, 2 Si at 2.739", "bader_charge_e": 0.59}, {"element": "Ni", "depth_ang": 2.03, "moved_outwards_ang": -0.11, "moved_sideways_ang": 0.0, "neighbours_ang": "2 Si at 2.264, 4 Si at 2.335, 2 Si at 2.387", "bader_charge_e": -1.08}], "structure": {"cell_ang": [[3.807, 0.0, 0.0], [0.0, 5.384, 0.0], [0.0, 0.0, 27.7]], "atoms_ang": ["Ni 3.807 5.384 6.313", "Si 1.903 1.431 6.240", "Si -1.903 -6.815 6.240", "Ni 5.710 8.076 8.267", "Si 3.807 4.034 8.108", "Si 0.000 -4.034 8.108", "Ni 7.614 10.767 10.049", "Si 5.710 6.717 10.078", "Si 1.903 -1.334 10.078", "Ni 9.517 13.459 11.960", "Si 7.614 9.421 11.960", "Si 3.807 1.346 11.960", "Ni 11.420 16.151 13.864", "Si 9.517 12.113 13.864", "Si 5.710 4.038 13.864", "Ni 13.324 18.843 15.767", "Si 11.420 14.805 15.767", "Si 7.614 6.730 15.767", "Ni 15.227 21.535 17.678", "Si 13.324 17.485 17.649", "Si 9.517 9.434 17.649", "Ni 17.131 24.227 19.461", "Si 15.227 20.185 19.619", "Si 11.420 12.117 19.619", "Ni 19.034 26.918 21.415", "Si 17.131 22.966 21.488", "Si 13.324 14.720 21.488"]}}, "run_times": ["r²SCAN relaxation of the crystal, in VASP (3 atoms): 333 s on 16 vCPUs (AMD EPYC).", "a search of cuts and their faces on the learned potential PET-MAD (27 atoms): 114 s on 16 vCPUs (Intel Xeon).", "r²SCAN relaxation of a slab, in VASP (27 atoms): 1,910 s on 32 vCPUs (AMD EPYC).", "r²SCAN trial of moments, in VASP (27 atoms): 1,263 s on 32 vCPUs (AMD EPYC).", "r²SCAN relaxation of a slab, from a shake, in VASP (27 atoms): 5,674 s on 32 vCPUs (Intel Xeon).", "r²SCAN single point of the closed cell, in VASP (27 atoms): 860 s on 32 vCPUs (AMD EPYC).", "r²SCAN single point of a slab, in VASP, 2 runs (27 atoms): 1,195 to 1,624 s each on 32 vCPUs (AMD EPYC).", "r²SCAN single point of a partly opened cut, in VASP, 10 runs (27 atoms): 645 to 1,180 s each on 32 vCPUs (AMD EPYC, Intel Xeon).", "PBEsol relaxation of the crystal, in VASP (3 atoms): 32 s on 16 vCPUs (AMD EPYC).", "PBEsol single point of the closed cell, in VASP (27 atoms): 650 s on 32 vCPUs (AMD EPYC).", "PBEsol single point of a slab, in VASP, 2 runs (27 atoms): 448 to 789 s each on 32 vCPUs (AMD EPYC, Intel Xeon).", "PBEsol single point of a partly opened cut, in VASP (27 atoms): 513 s on 32 vCPUs (Intel Xeon).", "RPBE relaxation of the crystal, in VASP (3 atoms): 24 s on 16 vCPUs (AMD EPYC).", "RPBE single point of the closed cell, in VASP (27 atoms): 428 s on 32 vCPUs (Intel Xeon).", "RPBE single point of a slab, in VASP, 2 runs (27 atoms): 493 to 539 s each on 32 vCPUs (AMD EPYC).", "RPBE single point of a partly opened cut, in VASP (27 atoms): 520 s on 32 vCPUs (Intel Xeon).", "r²SCAN+rVV10 single point of the closed cell, in VASP (27 atoms): 1,061 s on 32 vCPUs (AMD EPYC).", "r²SCAN+rVV10 single point of a slab, in VASP, 2 runs (27 atoms): 832 to 908 s each on 32 vCPUs (AMD EPYC).", "r²SCAN+rVV10 single point of a partly opened cut, in VASP (27 atoms): 1,060 s on 32 vCPUs (AMD EPYC).", "a search of faces in a wider cell on the learned potential PET-MAD, 3 runs (54 atoms): 654 to 767 s each on 16 vCPUs (AMD EPYC).", "r²SCAN phonons and stiffness of the unstrained crystal, in VASP (24 atoms): 1,979 s on 32 vCPUs (AMD EPYC)."]}